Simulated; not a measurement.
{"formula": "Zr5CdPb3", "space_group": "P6_3/mcm", "property": "orbital make-up of the electronic states", "method": {"name": "r²SCAN, with Löwdin's projections of the states", "program": "our DFT code", "known_error": "In our tests on 61 crystals, our DFT code and VASP agreed within 0.05 eV on a centre and 1 point on a share nine times in ten, but another choice of orbitals often changes a share by 10 to 60% of itself, and typically moves a centre by 0.1 eV, or by 0.3 for an early metal's d and 0.7 for a metal's p."}, "notes": ["Our DFT code projects the states on free atoms' orbitals, made orthogonal by Löwdin's method, and our own script averages over energy, so counts and shares are approximate.", "A shell's centre is the mean energy of the middle 80% of its filled states, over all its element's atoms, and its marks are the means around their 10% and 90% points. Its count includes its share of the bonds, so a formally empty shell has one too.", "In our tests against measurement (in arXiv:1505.05245 and arXiv:2007.11150), r²SCAN put the d states of Zn and Cd 1.6 to 3.2 eV too high.", "Energies are from the Fermi level, and states are counted down to −17 eV. A shell may have gaps between its marks, so its centre is a mean and needn't be a level. Weight in a distant band can pull a mark far out, and the centre too.", "Densities of states are of both spins, and are converged to about 5%, except beside narrow peaks and in dips. Those at the Fermi level are averaged over about 0.1 eV, so beside a steep edge they take in its tail.", "The rest of the states lies in shells that aren't named, such as most elements' outer s, or in no orbital, as between the atoms. Most metals' empty p shells aren't projected on, so their neighbours' counts and shares take in part of that weight.", "These states are calculated without spin–orbit coupling, which would split Pb 6p."], "values": {"filled_shells": {"Zr 4d": {"electrons_per_atom": 3.2, "centre_eV": -1.48, "lower_mark_eV": -4.9, "upper_mark_eV": -0.2}, "Cd 4d": {"electrons_per_atom": 9.9, "centre_eV": -9.28, "lower_mark_eV": -9.7, "upper_mark_eV": -8.9}, "Pb 6s": {"electrons_per_atom": 1.5, "centre_eV": -9.14, "lower_mark_eV": -10.0, "upper_mark_eV": -7.0}, "Pb 6p": {"electrons_per_atom": 3.0, "centre_eV": -2.54, "lower_mark_eV": -4.5, "upper_mark_eV": -1.1}}, "states_at_the_fermi_level_per_eV_per_atom": 0.67, "mean_states_per_eV_per_atom_in_ranges_from_the_fermi_level": {"−1.5 to 0 eV": 0.86, "−0.3 to 0 eV": 0.86, "0 to 0.3 eV": 0.63, "0 to 1.5 eV": 0.55}, "shares_at_the_fermi_level_percent": {"Zr 4d": 84, "Pb 6p": 6, "Pb 6s": 1, "the rest": 9}, "states_at_the_fermi_level_per_eV_per_atom_of_its_element": {"Zr 4d": 1.01, "Cd 4d": 0.013, "Pb 6s": 0.01, "Pb 6p": 0.12}}, "structure": {"cell": {"a": 8.876, "c": 5.995}, "sites": [["Zr", "4d", "1/3", "2/3", 0], ["Zr", "6g", 0.2808, 0, 0.25], ["Cd", "2b", 0, 0, 0], ["Pb", "6g", 0.6208, 0, 0.25]], "relaxed_in": "r²SCAN", "starting_structure": "a calculated one from the Materials Project"}, "ground_state": {"method": "r²SCAN", "program": "our DFT code", "energy_above_hull_meV_per_atom": 0, "magnetic_order": "none"}, "notes_on_the_results": {"notes": ["Within 1.5 eV of the Fermi level the density of states, per eV and atom and averaged over about 0.1 eV, is highest (1.07) at −1.45 eV. It stays above half of that from −2.83 to +0.28 eV, which reaches beyond those 1.5 eV. Within 1.5 eV of the Fermi level it is lowest (0.36) at +0.65 eV."]}, "run_times": {"this_property": ["Our DFT code, r²SCAN single point with density of states (18 atoms, 150 k-points, 891-point k-mesh for the density of states): 47 s on 16 vCPUs (AMD EPYC)."]}}